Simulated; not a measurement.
{"formula": "Sr2MgSi2O7", "space_group": "P-42_1m", "property": "the gap in a hybrid whose share of exact exchange follows the crystal's screening", "method": {"name": "a dielectric-dependent hybrid, starting from the crystal as relaxed in r²SCAN", "program": "dft", "run_in": "DD-r²SCANH with spin–orbit coupling", "in_general": "DD-r²SCANH is r²SCAN with a share 1/ε∞ of exact exchange at every range. Elements beyond Ni bring spin–orbit coupling, except beside some lanthanides. Zero-point motion, narrowing wide gaps by up to 1 eV, is omitted. Allowing for both, over 39 solids (Riemelmoser et al., 2026, Nat. Commun. 17, 8323) its mean error was 0.1 eV for gaps under 4.5 eV and 0.4 above. HSE06 rivals it only below 2 eV. The DFT code gives the permittivity and the levels, and our own scripts find the band edges among them.", "caveats": ["This hybrid has no fitted number, but its authors chose r²SCAN as its base by agreement with measured band gaps, and this crystal may have been among those compared."]}, "notes": ["The DFT code calculated the crystal as relaxed in r²SCAN, with no atom moved, in the dielectric-dependent hybrid DD-r²SCANH, which here is r²SCAN with 36.9% exact exchange at every range."], "values": {"band_gap_by_DD-r²SCANH_in_eV": 8.44, "excess_of_the_least_direct_gap_over_the_band_gap_by_DD-r²SCANH_in_eV": 0.31, "electronic_permittivity_by_r²SCAN": 2.71}, "structure": {"cell": {"a": 8.013, "c": 5.163}, "sites": [["Sr", "4e", 0.1653, 0.6653, 0.492], ["Mg", "2a", 0, 0, 0], ["Si", "4e", 0.3613, 0.8613, 0.0561], ["O", "2c", 0, 0.5, 0.8369], ["O", "4e", 0.3601, 0.8601, 0.7454], ["O", "8f", 0.0794, 0.1899, 0.8019]], "relaxed_in": "r²SCAN", "starting_structure": "a measured one from the Crystallography Open Database"}, "notes_on_the_results": {"notes": ["That share is the inverse of the electronic permittivity, which by perturbation theory in r²SCAN is 2.71, the mean of the principal values 2.70, 2.70 and 2.74.", "Band gap in DD-r²SCANH, with spin–orbit coupling: 8.44 eV, indirect, from Z to Γ. The least direct gap is 8.76 eV, at Γ. Without the coupling the band gap is the same. The change that the coupling makes was found on a coarser k-mesh."]}, "run_times": {"this_calculation": ["r²SCAN DFPT permittivity and Born charges with their ground state (24 atoms, 24 k-points, further k-points of its own for the field's response): 16 s on 16 vCPUs (AMD EPYC).", "r²SCAN-based global hybrid single point (24 atoms, 16 k-points): 32 s on 16 vCPUs (AMD EPYC).", "r²SCAN+SOC single point with band energies (24 atoms, 16 k-points, with a search for the band edges over many further k-points): 18 s on 16 vCPUs (AMD EPYC).", "r²SCAN-based global hybrid single point with band energies (24 atoms, 12 k-points, bands at 3 k-points): 59 s on 16 vCPUs (Intel Xeon).", "r²SCAN-based global hybrid+SOC single point with band energies (24 atoms, 12 k-points, bands at 1 k-point): 2.5 min on 32 vCPUs (Intel Xeon).", "Together these used 1.9 vCPU-hours."]}}